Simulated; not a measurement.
{"formula": "C18H9BO3", "space_group": "C2/c", "property": "spin–orbit splittings at the band edges", "method": {"name": "r²SCAN with spin–orbit coupling", "program": "dft", "known_error": "In our tests on 11 semiconductors with no atom heavier than tellurium, r²SCAN's split-off energies were typically 5% under the measured ones (in Carrier and Wei, arXiv:cond-mat/0403409), while its gaps are usually too narrow, and its spin splittings have had only one test against measurement (Sakano et al., arXiv:1205.3005)."}, "notes": ["The bands, and so the gap, were made self-consistent with spin–orbit coupling, with no atom moved.", "The crystal has an inversion, which with time reversal keeps every level twofold, so no band's spins are split.", "Coordinates of k are in the reciprocal axes of the conventional cell.", "The remaining notes are on the crystal's structure and ground state.", "In a crystal of molecules, the gap in r²SCAN+rVV10 was typically 35 to 45% narrower than by G₀W₀ in our tests."], "values": {"r²SCAN_gap_without_the_coupling_eV": 2.83, "r²SCAN_gap_with_the_coupling_eV": 2.83, "valence_top_at": "near k = (1.25, 0, −0.37)", "conduction_bottom_at": "zone-boundary point k = (1, 0, 0)", "valence_spin_splitting_meV": 0, "valence_spin_splitting_coefficient_α_eV_Å": 0, "conduction_spin_splitting_meV": 0, "conduction_spin_splitting_coefficient_α_eV_Å": 0}, "structure": {"cell": {"a": 16.772, "b": 10.361, "c": 7.145, "beta": 110.31}, "sites": [["C", "4e", 0, 0.005, 0.25], ["C", "4e", 0, 0.7447, 0.25], ["C", "8f", 0.0724, 0.1922, 0.8726], ["C", "8f", 0.0732, 0.0581, 0.8736], ["C", "8f", 0.072, 0.3993, 0.3726], ["C", "8f", 0.0746, 0.4668, 0.8772], ["C", "8f", 0.1423, 0.3311, 0.4934], ["C", "8f", 0.1442, 0.3959, 0.9953], ["C", "8f", 0.2121, 0.4033, 0.613], ["C", "8f", 0.2153, 0.4616, 0.1174], ["H", "4e", 0, 0.1096, 0.25], ["H", "8f", 0.1277, 0.004, 0.9669], ["H", "8f", 0.1437, 0.2266, 0.4972], ["H", "8f", 0.2287, 0.0888, 0.7874], ["H", "8f", 0.2332, 0.1492, 0.2896], ["B", "4e", 0, 0.6036, 0.25], ["O", "4e", 0, 0.335, 0.25], ["O", "8f", 0.1424, 0.2619, 0.9915]], "relaxed_in": "r²SCAN+rVV10", "starting_structure": "a measured one from the Crystallography Open Database"}, "ground_state": {"method": "r²SCAN+rVV10", "program": "dft", "energy_above_hull_meV_per_atom": 332, "magnetic_order": "none"}, "notes_on_the_results": {"notes": ["Without the coupling, neither edge is a threefold level that lies clear of the other bands, so no split-off energy is given."]}, "run_times": {"this_property": ["r²SCAN single point, 2 runs (62 atoms): 4 s (24 k-points) and 17 s (72 k-points) on 16 vCPUs (AMD EPYC).", "r²SCAN single point with band energies, 2 runs (62 atoms, 24 k-points): 16 s (bands at 51 k-points) and 17 s (bands at 27 k-points) on 16 vCPUs.", "r²SCAN+SOC single point with band energies (62 atoms, 24 k-points, with a search for the band edges over many further k-points): 44 s on 16 vCPUs (Intel Xeon).", "Together these used 26 vCPU-minutes."]}}